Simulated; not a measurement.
{"material": "amorphous Hf₃₇Si₃₇Zr₂₆ oxynitride with 6% N", "family": "amorphous high-κ oxides", "design": {"base": "Zr", "second": "Si", "second_percent": 37, "third": "Hf", "third_percent": 37, "fourth": null, "fourth_percent": 0, "nitrogen": 6}, "nominal_atomic_percent": {"Hf": 12.58, "N": 3.96, "O": 62.05, "Si": 12.58, "Zr": 8.84}, "method": "One cell of this glass, which learned potentials quenched from the melt and DFT then relaxed. One cell's values scatter about the glass's. Springs kept the hot anions from pairing. So fast a quench leaves more disorder than a real glass has, and the composition may really crystallise or unmix. VASP then calculated the cells in r²SCAN+rVV10 at one k-point, without spin. A cell counts as relaxed if no force is over 0.15 eV/Å. A learned potential proposes how the ions follow a strain or a field, and directions in which it slides are pinned. That can leave one cell's modulus a fifth too high. The moduli are Voigt's averages, an upper bound. Neighbours are counted within 1.32 times the cation's usual distance to its three nearest anions, and their means are over the cations. The mean bond length averages each kind of bond's median. The formation energy is from the elements' crystals and molecules, whose runs had their own cutoff and k-meshes, with no correction. The electrons' responses are plain r²SCAN's. The spectrum is of independent electrons on a finer mesh, with the empty bands raised by HSE06's shift. Tauc's line is fitted where α is 30,000 to 200,000 per cm, and no gap is given where it ends well below the cells' lowest transitions. The index is at 633 nm, from ε∞ in a finite field, with that spectrum's dispersion.", "check_against_measurements": {"summary": "Against measurements on dense films and bulk glasses of oxides and oxynitrides, this method's mean error, and its root-mean-square error in a change, were: density 1% low and 5% (45 cases); Young's modulus 18% low and 21% (29 cases); index 1% high and 3% (34 cases); dielectric constant κ 3% low and 37% (76 cases); Tauc gap 13% low and 23% (31 cases, and 1 with no value). Over amorphous materials of all sorts, they were 1% high and 2% for 50 bond lengths, and 1% high and 13% for 53 coordination numbers. No formation energy or thermal conductivity was compared.", "properties": {"density": {"bar": "met", "least_change_taken_as_resolved": "12%"}, "Young's modulus": {"bar": "missed, with an error in a change of 21% (23% among films), against a bar of 11% and 64% for predicting no change", "least_change_taken_as_resolved": "26%"}, "refractive index": {"bar": "missed, with an error in a change of 4.1% among films, against a bar of 3.5% and 19% for predicting no change", "least_change_taken_as_resolved": "7%"}, "dielectric constant κ": {"bar": "missed, with an error in a change of 37% (45% among films), against a bar of 15% and 90% for predicting no change", "least_change_taken_as_resolved": "57%"}, "Tauc gap": {"bar": "missed, with an error in a change of 23%, against a bar of 9% and 39% for predicting no change", "least_change_taken_as_resolved": "26%"}, "mean bond length": {"bar": "missed, with an error in a change of 2.7% among films, against a bar of 2% and 22% for predicting no change", "least_change_taken_as_resolved": "4%"}, "mean coordination number": {"bar": "missed, with an error in a change of 13% (15% among films), against a bar of 10% and 69% for predicting no change", "least_change_taken_as_resolved": "17%"}}}, "atoms_in_the_cell": {"Hf": 13, "N": 4, "O": 64, "Si": 13, "Zr": 9}, "density_g_per_cm3": 5.72, "youngs_modulus_gpa": 113.246, "mean_coordination": 5.343, "mean_bond_length_angstrom": 1.979, "formation_energy_ev_per_atom": -3.258, "bulk_modulus_gpa": 90.519, "shear_modulus_gpa": 43.843, "failures": [], "structure_from_the_learned_potential": {"cubic_cell_side_angstrom": 11.017, "positions_angstrom": {"Hf": [[5.627, 1.735, 4.852], [6.399, 3.42, 0.627], [1.391, 5.781, 9.248], [4.26, 6.97, 5.283], [4.567, 4.787, 8.389], [9.899, 9.203, 3.951], [6.346, 9.601, 4.609], [0.015, 4.145, 6.717], [0.72, 0.362, 6.614], [9.742, 3.714, 10.374], [7.784, 3.367, 7.7], [0.656, 0.224, 1.804], [8.203, 10.942, 7.0]], "N": [[9.18, 5.581, 3.507], [4.626, 4.175, 1.482], [9.917, 3.126, 8.319], [7.382, 8.58, 11.015]], "O": [[2.614, 8.06, 2.254], [7.724, 9.732, 8.431], [7.771, 6.491, 1.257], [4.597, 6.12, 3.478], [0.502, 10.297, 0.093], [6.566, 5.59, 7.968], [0.523, 1.783, 3.618], [4.755, 9.821, 1.323], [1.413, 1.915, 1.019], [1.118, 7.346, 11.015], [4.003, 1.723, 3.554], [10.056, 0.263, 8.004], [7.638, 4.094, 2.028], [1.068, 2.411, 6.228], [7.749, 3.743, 10.043], [1.002, 1.396, 8.872], [6.299, 0.069, 6.012], [6.089, 1.595, 1.012], [10.705, 6.129, 7.672], [5.52, 4.891, 10.307], [4.101, 0.57, 8.247], [8.958, 4.351, 6.258], [3.373, 3.035, 8.692], [5.737, 3.663, 3.887], [3.287, 5.427, 9.902], [4.123, 5.722, 6.75], [4.397, 8.885, 4.138], [4.954, 6.837, 0.551], [9.885, 0.809, 5.574], [3.117, 9.68, 9.882], [7.764, 1.469, 8.051], [9.788, 0.16, 2.996], [10.596, 7.43, 4.896], [8.291, 9.582, 5.159], [9.968, 1.737, 10.515], [2.3, 0.259, 5.24], [5.638, 3.033, 8.047], [8.948, 2.597, 3.857], [1.376, 9.843, 7.739], [0.617, 9.462, 2.949], [2.662, 5.712, 1.243], [5.912, 7.923, 6.133], [4.062, 2.166, 6.146], [2.552, 10.922, 2.484], [2.438, 7.85, 5.45], [3.7, 1.055, 10.798], [9.181, 8.495, 2.26], [0.81, 4.063, 10.248], [0.426, 4.954, 4.92], [6.0, 0.202, 3.477], [7.058, 2.753, 5.84], [1.929, 7.493, 8.384], [8.858, 6.311, 9.508], [10.363, 8.412, 8.436], [6.033, 7.895, 9.025], [0.361, 9.669, 5.48], [9.878, 4.946, 0.89], [6.758, 5.748, 5.37], [0.567, 6.475, 2.637], [8.344, 7.279, 7.072], [3.069, 4.091, 3.936], [1.693, 4.721, 7.675], [5.69, 10.473, 9.897], [6.676, 8.415, 2.774]], "Si": [[9.972, 1.419, 4.04], [10.352, 1.56, 8.931], [4.457, 4.455, 3.168], [9.467, 7.079, 8.23], [8.744, 5.313, 1.938], [1.645, 6.932, 1.53], [6.901, 6.652, 6.683], [6.729, 9.278, 9.621], [7.794, 8.162, 1.554], [10.725, 6.053, 3.972], [4.153, 10.887, 9.737], [4.086, 5.42, 0.411], [4.315, 2.077, 7.754]], "Zr": [[6.911, 6.554, 10.171], [0.827, 8.04, 6.753], [1.235, 9.119, 9.721], [2.298, 2.331, 4.537], [2.25, 9.585, 4.069], [7.823, 4.195, 4.476], [2.019, 2.379, 10.291], [4.655, 8.086, 2.089], [4.525, 0.663, 1.852]]}}, "structure_relaxed_by_dft": {"cubic_cell_side_angstrom": 11.001, "positions_angstrom": {"Hf": [[5.612, 1.733, 4.835], [6.401, 3.401, 0.603], [1.372, 5.787, 9.243], [4.27, 6.957, 5.256], [4.546, 4.771, 8.37], [9.894, 9.182, 3.959], [6.33, 9.589, 4.611], [0.02, 4.134, 6.721], [0.727, 0.362, 6.607], [9.721, 3.71, 10.369], [7.77, 3.364, 7.695], [0.65, 0.231, 1.807], [8.2, 10.927, 6.981]], "N": [[9.158, 5.581, 3.513], [4.611, 4.139, 1.461], [9.919, 3.105, 8.316], [7.369, 8.572, 0.001]], "O": [[2.62, 8.053, 2.254], [7.736, 9.715, 8.42], [7.753, 6.496, 1.263], [4.617, 6.108, 3.447], [0.488, 10.291, 0.098], [6.545, 5.58, 7.961], [0.513, 1.788, 3.614], [4.743, 9.811, 1.306], [1.425, 1.918, 1.031], [1.115, 7.328, 0.003], [3.986, 1.738, 3.538], [10.047, 0.254, 8.003], [7.612, 4.098, 2.011], [1.071, 2.406, 6.234], [7.73, 3.743, 10.004], [1.015, 1.385, 8.894], [6.292, 0.08, 5.999], [6.099, 1.585, 1.013], [10.688, 6.113, 7.658], [5.502, 4.873, 10.28], [4.089, 0.553, 8.211], [8.944, 4.346, 6.26], [3.363, 3.021, 8.669], [5.733, 3.655, 3.872], [3.265, 5.39, 9.892], [4.122, 5.737, 6.74], [4.4, 8.859, 4.128], [4.948, 6.823, 0.525], [9.869, 0.816, 5.571], [3.098, 9.669, 9.87], [7.747, 1.463, 8.027], [9.769, 0.149, 2.996], [10.596, 7.408, 4.896], [8.278, 9.568, 5.149], [9.931, 1.729, 10.525], [2.298, 0.263, 5.229], [5.629, 3.025, 8.031], [8.908, 2.586, 3.835], [1.381, 9.821, 7.721], [0.622, 9.452, 2.95], [2.673, 5.705, 1.251], [5.901, 7.927, 6.13], [4.056, 2.175, 6.128], [2.552, 10.907, 2.474], [2.441, 7.833, 5.435], [3.704, 1.067, 10.769], [9.193, 8.477, 2.255], [0.787, 4.07, 10.238], [0.43, 4.916, 4.907], [5.968, 0.199, 3.467], [7.035, 2.753, 5.833], [1.933, 7.482, 8.377], [8.847, 6.277, 9.504], [10.356, 8.39, 8.458], [6.039, 7.887, 9.004], [0.351, 9.659, 5.48], [9.862, 4.949, 0.897], [6.726, 5.753, 5.365], [0.573, 6.459, 2.64], [8.335, 7.261, 7.07], [3.075, 4.105, 3.94], [1.7, 4.717, 7.674], [5.682, 10.466, 9.868], [6.678, 8.423, 2.777]], "Si": [[9.947, 1.418, 4.032], [10.345, 1.542, 8.944], [4.457, 4.447, 3.146], [9.454, 7.062, 8.232], [8.724, 5.317, 1.941], [1.649, 6.921, 1.533], [6.88, 6.653, 6.686], [6.73, 9.277, 9.607], [7.797, 8.167, 1.554], [10.716, 6.029, 3.971], [4.14, 10.87, 9.714], [4.081, 5.398, 0.4], [4.309, 2.064, 7.734]], "Zr": [[6.89, 6.544, 10.167], [0.845, 8.022, 6.731], [1.209, 9.114, 9.7], [2.288, 2.354, 4.535], [2.264, 9.574, 4.056], [7.796, 4.195, 4.478], [2.028, 2.411, 10.291], [4.666, 8.075, 2.068], [4.515, 0.673, 1.843]]}}, "run_times": ["melt and quench on the learned potential PET-MAD-S 1.6 (with VASP's single points, to correct its pressure), 6 runs (97 to 103 atoms): 3,352 to 5,430 s each on 4 vCPUs (Intel Xeon).", "r²SCAN+rVV10 relaxation in VASP, 6 runs (97 to 103 atoms): 349 to 503 s each on 16 vCPUs (AMD EPYC, Intel Xeon).", "r²SCAN response to a field in VASP, 4 runs (97 to 103 atoms): 1,400 to 2,302 s each on 16 vCPUs (AMD EPYC).", "r²SCAN+rVV10 force constants in VASP, 4 runs (97 to 103 atoms): 535 to 750 s each on 16 vCPUs (AMD EPYC).", "r²SCAN+rVV10 elastic constants in VASP, 6 runs (97 to 103 atoms): 864 to 1,276 s each on 16 vCPUs (AMD EPYC).", "HSE06 levels in VASP, 4 runs (97 to 103 atoms): 212 to 409 s each on 16 vCPUs (AMD EPYC).", "r²SCAN optical spectrum in VASP, 4 runs (97 to 103 atoms): 563 to 896 s each on 16 vCPUs (AMD EPYC, Intel Xeon)."]}